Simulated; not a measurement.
{"formula": "Bi4Ti3O12", "space_group": "I4/mmm", "property": "infrared spectrum", "method": {"name": "r²SCAN, from the harmonic vibrations at Γ and the Born charges", "program": "dft", "known_error": "In our tests of r²SCAN on 200 measured infrared and Raman lines of 41 crystals, half of the frequencies were within 1.6% and nine in ten within 7%, soft ones worst, but no intensity was compared with a measurement."}, "notes": ["The lines are at their harmonic, transverse frequencies, and a negative one is imaginary. Stability away from Γ wasn't calculated. Only some are described one by one, mostly the strongest. Intensities are areas, averaged over directions and for a mole of the formula as it's written. A relative one has the largest as 100, and is null where symmetry forbids the line. Brackets give the direction of the field that is absorbed. Only the main shares of the kinetic energy are given. A line with no motion named may still stretch bonds.", "The values leave out spin–orbit coupling.", "The remaining notes are on the crystal's structure and ground state.", "The gap in r²SCAN is typically 20 to 30% too narrow, by our tests.", "With spin–orbit coupling a gap in r²SCAN is usually too narrow, so it needn't be nearer the real one than the gap without."], "caution": "Some of these results are doubtful; see the notes after them.", "structure": {"cell": {"a": 3.811, "c": 32.764}, "sites": [["Bi", "4e", 0, 0, 0.2886], ["Bi", "4e", 0, 0, 0.4332], ["Ti", "2a", 0, 0, 0], ["Ti", "4e", 0, 0, 0.128], ["O", "4c", 0, 0.5, 0], ["O", "4d", 0, 0.5, 0.25], ["O", "4e", 0, 0, 0.0598], ["O", "4e", 0, 0, 0.1822], ["O", "8g", 0, 0.5, 0.1156]], "relaxed_in": "r²SCAN", "starting_structure": "a calculated one from the Materials Project"}, "values": {"infrared_active_lines": 18, "strongest_line_cm-1": null, "as_calculated_for_the_unstable_structure": {"strongest_line_cm-1": null, "its_intensity_km_per_mol": null, "total_intensity_km_per_mol": 34441, "highest_polar_longitudinal_frequency_cm-1": 834, "lines": [{"frequency_cm-1": -173, "symmetry": "Eu (⊥ c)", "relative_intensity": 100, "raman_active": false, "kinetic_energy": "O 72%, Bi 27%"}, {"frequency_cm-1": -117, "symmetry": "Eg", "relative_intensity": null, "raman_active": true, "kinetic_energy": "Bi 68%, O 31%"}, {"frequency_cm-1": 128, "symmetry": "A2u (∥ c)", "relative_intensity": 10, "raman_active": false, "kinetic_energy": "Bi 49%, O 33%, Ti 18%"}, {"frequency_cm-1": 139, "symmetry": "Eu (⊥ c)", "relative_intensity": 17, "raman_active": false, "kinetic_energy": "Ti 70%, O 28%"}, {"frequency_cm-1": 207, "symmetry": "Eu (⊥ c)", "relative_intensity": 30, "raman_active": false, "kinetic_energy": "O 51%, Ti 43%"}, {"frequency_cm-1": 236, "symmetry": "Eu (⊥ c)", "relative_intensity": 33, "raman_active": false, "kinetic_energy": "O 69%, Ti 31%"}, {"frequency_cm-1": 331, "symmetry": "A2u (∥ c)", "relative_intensity": 50, "raman_active": false, "kinetic_energy": "Ti 54%, O 45%"}, {"frequency_cm-1": 603, "symmetry": "Eu (⊥ c)", "relative_intensity": 49, "raman_active": false, "kinetic_energy": "O 98%", "motion": "stretches Ti–O"}, {"frequency_cm-1": 784, "symmetry": "A2u (∥ c)", "relative_intensity": 12, "raman_active": false, "kinetic_energy": "O 78%, Ti 22%", "motion": "stretches Ti–O"}, {"frequency_cm-1": 833, "symmetry": "A1g", "relative_intensity": null, "raman_active": true, "kinetic_energy": "O 74%, Ti 26%", "motion": "stretches Ti–O"}], "all_absorbing_lines_cm-1": [-173, -41, 51, 100, 128, 139, 150, 204, 207, 236, 330, 331, 448, 511, 589, 603, 603, 784], "their_relative_intensities": [100, 5, 5, 1, 10, 17, 0, 1, 30, 33, 8, 50, 4, 8, 8, 49, 6, 12]}}, "ground_state": {"method": "r²SCAN", "program": "dft", "energy_above_hull_meV_per_atom": 58, "magnetic_order": "none"}, "notes_on_the_results": {"notes": ["By symmetry, the optical modes are 6A1g + 2B1g + 8Eg, seen in Raman spectra alone; 8A2u + 10Eu, seen in infrared spectra alone; and 2B2u, seen in neither.", "The mode at 173i cm⁻¹ would give the strongest line if its frequency were real. No line or strength counts as a value, since the structure is unstable.", "The Born charges, as means over directions and each element's atoms, are 5.20 for Bi, 6.09 for Ti and −3.26 for O.", "An imaginary frequency means that in r²SCAN the crystal would distort along that vibration. Moving the atoms along the vibration at 173i cm⁻¹ would lower the space group to Imm2 or Fmm2, or further, depending on how its components are combined.", "The remaining notes are on the crystal's structure and ground state.", "The crystal lies 58 meV per atom above another structure of this formula, one from the Materials Project in space group Pc."]}, "run_times": {"this_property": ["r²SCAN DFPT Γ-point phonons, permittivity and Born charges with their ground state (19 atoms, 81 k-points, 400-point k-mesh for the field's response in a reduced basis): 27 min on 16 vCPUs (Intel Xeon)."]}}